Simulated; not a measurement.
{"formula": "LaMg3As3", "space_group": "P6_3/mmc", "property": "Seebeck coefficient against doping and temperature", "of": {"carriers": "holes"}, "method": {"name": "Boltzmann equation at a constant relaxation time, on r²SCAN's bands with spin–orbit coupling and without rVV10", "program": "The DFT code and BoltzTraP2 26.3.1", "known_error": "In our only tests with gaps over 1 eV in r²SCAN, on three oxides and TiCoSb, whose gaps reach 2.2 eV, it fell short of all 14 measured coefficients, typically by a third. Our checks add no k-points between the lines that a note describes, so a value can occasionally be off by several times what they show, above all where many bands cross near an edge, as in a supercell."}, "notes": ["Each mass is that of one parabolic band with as many holes and the same conductivity or Seebeck coefficient. Those are of the holes alone, and count the undoped crystal's own among them.", "The values without an axis are for grains of all orientations side by side.", "While one sign of carrier conducts, the coefficient depends on how the relaxation time changes with energy, and not on its length. The second set of values has scattering in proportion to the density of states, which in doped crystals missed measurements by more, nearly always falling short, and sometimes had the wrong sign.", "Doping only moves the Fermi level in the static crystal's bands, which is crude at 10²¹ per cm³. Phonon drag and polarons are left out, and whether the crystal can be so doped or so heated isn't calculated."], "caution": "Some of these results are doubtful; see the notes after them.", "structure": {"cell": {"a": 4.36, "c": 21.48}, "sites": [["La", "2a", 0, 0, 0], ["Mg", "2c", "1/3", "2/3", 0.25], ["Mg", "4f", "1/3", "2/3", 0.6314], ["As", "2d", "1/3", "2/3", 0.75], ["As", "4f", "1/3", "2/3", 0.083]], "relaxed_in": "r²SCAN+rVV10", "starting_structure": "a calculated one, made by putting other elements into a structure from the Materials Project or the Crystallography Open Database and relaxing it with the learned potential PET-OMat"}, "values": {"net_doping_per_cm3": [1e+18, 1e+19, 1e+20, 1e+21], "seebeck_coefficient_microvolt_per_K": {"300 K": [506, 314, 158, 51], "600 K": [639, 442, 255, 115], "900 K": [247, 511, 326, 164]}, "seebeck_coefficient_with_scattering_by_density_of_states_microvolt_per_K": {"300 K": [409, 216, 69, 13], "600 K": [536, 340, 161, 55], "900 K": [164, 410, 230, 94]}, "seebeck_coefficient_by_axis_microvolt_per_K": {"a": {"300 K": [501, 310, 161, 56], "600 K": [646, 449, 264, 122], "900 K": [222, 519, 335, 170]}, "c": {"300 K": [522, null, null, null], "600 K": [null, null, null, null], "900 K": [null, null, null, null]}}, "conductivity_over_relaxation_time_1e18_per_ohm_m_s": {"300 K": [0.023, 0.23, 1.9, 13], "600 K": [0.017, 0.17, 1.6, 12], "900 K": [0.023, 0.14, 1.4, 12]}, "conductivity_over_relaxation_time_by_axis_1e18_per_ohm_m_s": {"a": {"300 K": [0.028, 0.27, 2.2, 16], "600 K": [0.02, 0.2, 1.9, 16], "900 K": [0.03, 0.18, 1.7, 16]}, "c": {"300 K": [0.015, null, null, null], "600 K": [null, null, null, null], "900 K": [null, null, null, null]}}, "undoped_seebeck_coefficient_microvolt_per_K": {"600 K": -529, "900 K": -397}, "undoped_seebeck_coefficient_with_scattering_by_density_of_states_microvolt_per_K": {"600 K": -456, "900 K": -406}, "undoped_seebeck_coefficient_by_axis_microvolt_per_K": {"a": {"600 K": -572, "900 K": -424}, "c": {"600 K": null, "900 K": null}}, "undoped_conductivity_over_relaxation_time_1e18_per_ohm_m_s": {"600 K": 0.00051, "900 K": 0.025}, "undoped_conductivity_over_relaxation_time_by_axis_1e18_per_ohm_m_s": {"a": {"600 K": 0.00066, "900 K": 0.033}, "c": {"600 K": null, "900 K": null}}, "undoped_carriers_of_each_sign_per_cm3": {"600 K": 7600000000000000.0, "900 K": 4.1e+17}, "fermi_level_below_the_valence_band_top_eV": {"300 K": [-0.08, -0.02, 0.05, 0.2], "600 K": [-0.25, -0.13, 0.0, 0.19], "900 K": [-0.42, -0.25, -0.07, 0.16]}, "conductivity_mass_in_electron_masses": {"300 K": [1.2, 1.2, 1.5, 2.2], "600 K": [1.7, 1.7, 1.8, 2.3], "900 K": [2.0, 2.0, 2.0, 2.3]}, "seebeck_mass_in_electron_masses": {"300 K": [1.1, 1.1, 1.4, 1.7], "600 K": [1.5, 1.6, 1.6, 2.1], "900 K": [1.9, 1.9, 1.9, 2.3]}, "highest_power_factor_over_relaxation_time_1e10_W_per_m_K2_s": {"300 K": 5.1, "600 K": 16, "900 K": 33}, "doping_at_that_power_factor_per_cm3": {"300 K": 2e+20, "600 K": 1e+21, "900 K": 1e+21}, "seebeck_coefficient_at_that_power_factor_microvolt_per_K": {"300 K": 119, "600 K": 115, "900 K": 164}, "gap_of_these_bands_eV": 1.0}, "ground_state": {"method": "r²SCAN+rVV10", "program": "dft", "energy_above_hull_meV_per_atom": 19, "magnetic_order": "none"}, "notes_on_the_results": {"notes": ["The undoped crystal's own electrons and holes change the coefficient by 10 μV/K or more up to 10¹⁸ per cm³ at 900 K, and the second set's often at heavier doping and lower temperature too. Those values hang on the gap, and on giving electrons and holes the same relaxation time. r²SCAN usually makes a gap too narrow. HSE06 gives these bands a gap of 1.20 eV.", "The bands have a gap of 1.00 eV, against a gap of 1.09 eV without spin–orbit coupling. r²SCAN puts empty f bands too low and filled ones too high, so these results would be unreliable if the narrow f bands of La lay near a band edge, which this calculation doesn't tell.", "The sums count the calculated bands' states within 1.2 eV of the band edges, with BoltzTraP2's limit on the Fermi function's argument (fd._FD_XMAX) set to 60. For the second set, our script finds the mean squared velocity at each energy in bins of 0.005 meV, on up to eight randomly shifted k-meshes.", "BoltzTraP2 interpolated the bands from 245 k-points that symmetry leaves distinct, and misses further points near the edges by about 2 meV. The crystal's lattice planes lie up to 21.5 Å apart, so each k-point near a band edge was put on a line of 16 across the zone, at right angles to those planes. As a check, the sums were repeated with lines of half as many, and with a Fourier series that is smoother from one line to the next, each time with other random shifts. That changes the given tables of Seebeck coefficients and conductivities by 5% or less, with a coefficient's size taken as at least 86 μV/K and at most 500. Any that it changes by over 5%, or doesn't give, is null, as is an axis's coefficient wherever its conductivity is. So is any mass or power factor that rests on one, or itself changes by over 10%, or whose best doping isn't settled.", "The undoped values hang on the gap, and the coefficient above all on the assumption that electrons and holes have the same relaxation time. At 600 K they hold only for a perfect crystal, since a real one's defects can outnumber so few carriers. At 300 K so few carriers cross the gap that they aren't given.", "The highest power factor is sought among the dopings of 10¹⁷ to 10²¹ per cm³ that give the coefficient the carriers' own sign, and leave the Fermi level within 0.5 eV of the gap. At 600 and 900 K it is still rising at one of those limits.", "The remaining notes are on the crystal's structure and ground state.", "At its size, the gap in r²SCAN+rVV10 is typically 20 to 40% too narrow, by our tests, and can be under half the real one."]}, "run_times": {"this_property": ["r²SCAN single point, 2 runs (14 atoms): 10 s (54 k-points) and 17 s (162 k-points) on 4 vCPUs (AMD EPYC).", "r²SCAN single point with band energies, 2 runs (14 atoms, 54 k-points): 12 s (bands at 8 k-points) and 20 s (bands at 33 k-points) on 4 vCPUs (AMD EPYC).", "r²SCAN+SOC single point with band energies, 3 runs (14 atoms, 54 k-points): from 19 s (bands at 26 k-points) to 64 s (bands at 74 k-points) on 16 vCPUs (Intel Xeon), summing to 1.8 min.", "r²SCAN+SOC single point with band energies (14 atoms, 54 k-points, bands at 167 k-points): 79 s on 16 vCPUs (Intel Xeon).", "BoltzTraP2, band interpolation and Boltzmann transport, 3 runs (14 atoms, 14 bands): from 15 s (137 irreducible k-points) to 34 s (245 irreducible k-points) on 4 vCPUs (AMD EPYC), summing to 82 s.", "Together these used 59 vCPU-minutes."]}}